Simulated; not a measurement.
{"formula": "RhSbO4", "space_group": "I4_1md", "property": "surface energy and band edges", "of": {"face": "(1 0 0)", "termination": "O, with RhSbO2 at 1.26 Å beneath it as cut"}, "method": {"name": "r²SCAN on a slab, with HSE06 for the band edges that are marked so", "program": "dft", "known_error": "In our tests on ten faces, ionisation energies were on average 0.4 eV off in HSE06 and 0.8 in r²SCAN, and up to 1.1 and 1.7 too low (MgO), and seven faces' affinities 0.3 and 0.4 eV off on average, and up to 0.9 and 1.2; the surface energy is untested."}, "notes": ["The band edges given are the crystal's own.", "The surface stress is rough: in our test on one face of a metal, it went from 0.8 to 1.9 N/m with the mesh and the thickness.", "The cut breaks 4.9 Rh–O (2.02 Å) and 4.9 Sb–O (2.02 Å) bonds per nm², for the two new faces together.", "The slab is bare and stoichiometric. A learned potential (PET-OMat) chose its cut and starting positions, from which r²SCAN relaxed it, with its middle held. A reconstruction may have been missed.", "The values leave out spin–orbit coupling."], "caution": "Some of these results are doubtful; see the notes after them.", "values": {"surface_energy_J_per_m2": 1.38, "ionisation_energy_eV": 6.48, "electron_affinity_eV": 5.74, "ionisation_energy_hse06_eV": 7.57, "electron_affinity_hse06_eV": 5.58, "work_function_eV": 6.27, "gap_at_face_eV": 0.0, "tensile_surface_stress_averaged_over_directions_N_per_m": 0.5, "outer_atoms_move_out_from_slab_middle_A": {"O": 0.0}}, "structure": {"cell": {"a": 6.553, "c": 6.245}, "sites": [["Rh", "4a", 0, 0, 0], ["Sb", "4a", 0, 0, 0.4926], ["O", "8b", 0, 0.192, 0.7406], ["O", "8b", 0, 0.1924, 0.2511]], "relaxed_in": "r²SCAN", "starting_structure": "a calculated one from the Materials Project", "slab": {"atoms": 72, "thickness_A": 19.7, "surface_cell": {"a": 6.25, "b": 6.55, "gamma": 90.0}}}, "ground_state": {"method": "r²SCAN", "program": "dft", "energy_above_hull_meV_per_atom": 0, "magnetic_order": "none"}, "notes_on_the_results": {"notes": ["The face has states of its own at the Fermi level. Moments or a larger reconstruction could open a gap and lower the energy.", "The band edges in HSE06 rest on its gap for the crystal, of 1.98 eV. In our tests on eight semiconductors of Ru or Ir, HSE06's gaps were 0.3 eV wider than measured on average, and r²SCAN's were the nearer in six.", "HSE06 was run on a mesh that is coarse for a slab with no gap, so its band edges are less sure.", "The remaining notes are on the crystal's structure and ground state.", "An estimate puts this formula's other structure higher. It rests on a stored DFT result in the DFT code's r²SCAN+D4, shifted by a fit to the scale of the DFT code's r²SCAN. Only the shift depends on a structure that a learned potential relaxed.", "In our tests on compounds of Rh, Ir, Pd, Pt or Au with oxygen or a halogen, so narrow a gap in r²SCAN was typically 45 to 65% narrower than HSE06's, which may itself be too wide."]}, "run_times": {"this_property": ["The learned potential PET-OMat, first guess at the structure, which DFT may not use (12 atoms): 15 s on 4 vCPUs (Intel Xeon).", "The learned potential PET-OMat, screening and relaxations of candidate slabs, 3 runs (at most 128 atoms): from 47 s (1 face) to 4.1 min (13 faces) on 16 vCPUs (Intel Xeon), summing to 7.5 min.", "r²SCAN relaxation in a fixed cell, 11 runs (cell with vacuum): from 21 s (36 atoms, 16 k-points, 5 steps) to 8.5 min (120 atoms, 28 k-points, 7 steps) on 16 vCPUs, summing to 17 min.", "r²SCAN single point, 17 runs: from 16 s (36 atoms, 36 k-points, cell with vacuum) to 3.9 min (120 atoms, 50 k-points, cell with vacuum) on 16 vCPUs, summing to 27 min.", "r²SCAN single point, 5 runs: from 20 s (12 atoms, 288 k-points) to 88 s (24 atoms, 144 k-points) on 4 vCPUs (Intel Xeon), summing to 3.4 min.", "r²SCAN single point with band energies, 3 runs (cell with vacuum): from 1.7 min (72 atoms, 81 k-points, bands at 16 k-points) to 4.7 min (120 atoms, 50 k-points, bands at 22 k-points) on 16 vCPUs, summing to 8.1 min.", "r²SCAN single point with band energies, 2 runs (12 atoms, bands at 1 k-point): 6 s (5×5×5 k-mesh) and 8 s (192 k-points) on 4 vCPUs (Intel Xeon).", "HSE06 single point with band energies (12 atoms, 5×5×5 k-mesh, bands at 5 k-points): 43 s on 16 vCPUs (Intel Xeon).", "HSE06 single point, 4 runs (cell with vacuum): from 29 s (36 atoms, 9 k-points) to 5.4 min (72 atoms, 8 k-points) on 16 vCPUs, summing to 12 min.", "Together these used 20 vCPU-hours.", "These runs were for 4 cuts of its faces together."]}}